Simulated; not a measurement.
{"material": "amorphous SiO₂/largely crystalline HfO₂ with an oxide layer of 75% Sr and 25% Li", "family": "dipole layers between amorphous silica and largely crystalline hafnia", "design": {"dopant": "Sr", "codopant": "Li", "share": 25}, "added_cations_1e14_per_cm2": {"Li": 1.81, "Sr": 5.44}, "method": "Learned potentials made this structure. NEP89 quenched the two films, and PET-MAD relaxed them, and then, with every mass set to 25 u, melted the middle of the stack at 5000 K, held it at 3200 K for 4.5 ps, cooled it to 1400 K in 9 ps and then to 100 K, and relaxed it. r²SCAN at 500 eV (PAW, Γ point, dipole correction) then relaxed it for up to 12 steps, towards 0.12 eV/Å. Atoms tagged 0 stayed where the potentials put them, and those tagged 2 moved as one body. The undoped stacks' and crystalline oxides' values were calculated beforehand in the DFT code, with the same PAW files. A threshold shift is the vacuum step of a blank, which is the same stack with a layer of HfO₂, less this stack's.", "check_against_measurements": "This method missed its check: for six elements, differences between mean shifts were 0.32 V off, where 0.25 was allowed and predicting no change gives 0.44. That supports a large change's direction, and not its size. The other quantities are unchecked. No measured shift was compared for Li. Measured with Sr alone, in other stacks: the most negative of five caps of unknown dose (Kirsch et al., Applied Physics Letters, 2008), whose shifts were 0.25 to 0.6 V in size (Sivasubramani et al., VLSI Symposium 2007).", "limits": "There is no silicon channel, gate metal or fixed charge, and the layer was put at the interface by hand. The potentials have no explicit long-range electrostatics. PET-MAD's energies favour large dipoles more than r²SCAN's do, so it probably exaggerates differences between layers. The slab's free faces can set its gap. The melt's height is fixed by an assumed volume for each oxide, which the added thickness mostly repeats.", "note": "This is one small glass. Its step scatters from glass to glass by 0.6 to 1.2 V, depending on the layer, so only the mean of many is a prediction. A state's shares are as the DFT code divides it among the atoms, and another division would give other shares.", "zero_of_the_shifts": "The blank only adds HfO₂ to HfO₂, which should shift nothing, yet its vacuum step lies 0.26 ± 0.05 V from that of the stack with no layer, for an unknown cause. So the zero of these shifts is unsure by about that much, and those from the blank were mostly more negative than the measured ones.", "threshold_shift_of_all_cells_V": {"mean": -1.219, "standard_error": 0.075, "cells": 128, "mean_from_the_stack_with_no_layer": -0.954}, "r2SCAN": {"vacuum_step_hafnia_less_silica_eV": -0.584, "slab_gap_eV": 3.967, "highest_filled_state_shares": {"Si": 0.0, "O": 0.88, "Hf": 0.0, "Sr": 0.07, "Li": 0.04}, "lowest_empty_state_shares": {"Si": 0.01, "O": 0.53, "Hf": 0.37, "Sr": 0.08, "Li": 0.01}, "threshold_shift_V": -1.268, "largest_force_left_eV_per_angstrom": 0.098, "dopants": {"Li": {"effective_coordination_number": 3.51, "oxygen_bond_angstrom": 1.913, "share_of_its_oxygens_on_Si": 0.71, "share_of_its_oxygens_on_Hf": 0.43}, "Sr": {"effective_coordination_number": 4.7, "oxygen_bond_angstrom": 2.52, "share_of_its_oxygens_on_Si": 0.23, "share_of_its_oxygens_on_Hf": 0.82}}, "Si_O_Si_bridges": 44, "oxygens_on_one_Si": 8, "O_O_bonds": 0}, "structure_from_the_learned_potentials": {"cell_angstrom": [10.5, 10.5, 29.0], "elements": "Si Si Si O O O O O Si O O O O O O O O O Si O Si O O O Si O O O O O Si O Si O O Si Si O Si Si Si O O O Si O O O Si O O Si O Si Si O O O O O O O O Si O O O Si Si O Si Si Hf O O Hf Hf O Hf O O O O O O Hf O Hf O Hf Hf O O Hf Hf O O O O Hf O O Hf O O O O Hf Hf Hf O Hf O O O O O Hf O O O O O Hf O Hf Hf O Hf O O O Hf O Hf O O O O O Hf O O O O O O O Sr O Sr Li O Sr Sr Sr Sr Li O", "tags": "101000110010010110110100101010110101100011110110011011010001100101011000122122212221121222221212122211121121112211112121112121221111222221211121111111111111111", "positions_angstrom": [[5.272, 9.456, 10.742], [5.356, 6.507, 6.068], [5.549, 1.563, 9.379], [4.18, 5.397, 5.907], [1.628, 4.806, 5.836], [1.114, 8.47, 8.002], [4.898, 2.245, 10.676], [4.98, 3.894, 12.664], [8.049, 5.33, 6.28], [6.78, 2.412, 8.733], [0.301, 2.565, 12.675], [6.089, 2.103, 6.216], [2.906, 4.525, 8.132], [2.867, 2.397, 12.346], [0.042, 10.028, 6.204], [8.375, 2.979, 11.609], [6.618, 4.851, 10.849], [6.75, 5.894, 5.475], [2.924, 5.595, 9.377], [6.055, 9.452, 12.174], [1.043, 8.726, 6.41], [5.553, 8.064, 9.954], [2.514, 9.02, 5.851], [9.442, 9.755, 8.536], [0.763, 1.641, 9.673], [4.476, 9.098, 7.754], [3.679, 9.556, 10.965], [7.927, 3.803, 6.788], [2.013, 0.699, 10.062], [8.487, 1.21, 6.985], [8.16, 4.572, 11.264], [1.245, 3.095, 10.27], [0.017, 8.71, 9.16], [8.498, 5.355, 12.631], [3.513, 2.834, 6.194], [1.564, 3.238, 11.878], [9.46, 1.833, 11.984], [0.571, 7.324, 5.75], [4.574, 1.642, 6.568], [4.758, 7.742, 8.588], [4.489, 2.411, 12.234], [9.948, 1.232, 10.538], [6.018, 0.099, 9.881], [5.089, 1.245, 13.198], [0.358, 5.767, 6.189], [1.661, 4.749, 12.39], [0.853, 9.001, 10.505], [5.62, 6.753, 7.651], [9.351, 6.058, 8.714], [1.513, 5.907, 10.15], [9.011, 4.987, 9.907], [4.083, 9.208, 6.174], [4.036, 5.134, 10.481], [1.39, 6.235, 11.752], [9.804, 0.37, 7.408], [9.578, 7.446, 9.523], [4.896, 7.964, 5.449], [0.142, 5.61, 7.81], [4.504, 1.344, 8.172], [9.136, 0.642, 12.972], [2.586, 7.249, 12.129], [0.369, 1.413, 8.112], [4.37, 0.25, 5.75], [5.227, 5.157, 11.618], [9.456, 5.36, 5.453], [1.699, 10.096, 12.636], [3.315, 7.041, 8.755], [2.08, 9.957, 11.112], [5.716, 10.267, 13.631], [8.207, 6.273, 7.601], [3.06, 4.377, 6.508], [7.349, 2.369, 7.197], [4.48, 7.514, 19.144], [9.875, 5.23, 23.495], [6.378, 8.037, 23.55], [8.14, 1.651, 18.912], [1.129, 9.188, 23.119], [9.877, 10.48, 23.496], [8.126, 3.937, 23.124], [2.464, 4.604, 16.941], [1.127, 7.718, 21.728], [1.125, 5.194, 21.537], [2.876, 5.23, 23.49], [4.086, 6.104, 14.904], [8.299, 10.105, 18.32], [2.877, 1.354, 22.02], [0.783, 5.567, 15.046], [8.129, 9.187, 23.123], [6.374, 2.787, 23.551], [6.376, 1.351, 22.026], [1.126, 3.938, 23.118], [8.124, 2.466, 21.737], [10.374, 4.879, 18.342], [2.878, 6.604, 22.02], [8.006, 8.419, 19.272], [4.635, 10.443, 21.538], [4.297, 0.826, 17.464], [2.878, 8.04, 23.546], [4.632, 5.194, 21.539], [4.627, 3.938, 23.121], [1.394, 7.269, 17.567], [2.697, 6.519, 19.827], [1.18, 1.046, 19.339], [8.128, 7.717, 21.734], [8.934, 7.875, 14.537], [3.234, 9.076, 19.398], [8.126, 5.191, 21.54], [3.909, 7.528, 13.557], [9.545, 6.085, 14.213], [2.339, 6.432, 15.997], [4.63, 7.718, 21.732], [9.875, 1.352, 22.023], [2.251, 8.01, 14.761], [8.691, 2.328, 17.181], [8.559, 5.12, 15.796], [6.124, 6.39, 19.888], [8.126, 10.442, 21.541], [1.878, 4.593, 18.8], [6.376, 5.228, 23.497], [9.83, 1.462, 19.941], [0.968, 9.926, 18.298], [4.222, 7.263, 17.277], [1.125, 10.443, 21.536], [8.459, 4.945, 17.787], [9.88, 8.039, 23.546], [4.656, 0.2, 19.265], [4.631, 9.188, 23.121], [1.125, 2.467, 21.729], [1.27, 8.161, 19.259], [3.916, 3.972, 19.074], [6.245, 1.412, 19.781], [9.874, 7.807, 19.869], [6.378, 6.601, 22.024], [4.628, 2.468, 21.731], [9.876, 6.603, 22.022], [6.377, 10.478, 23.499], [2.878, 10.48, 23.489], [7.658, 3.663, 19.276], [2.875, 2.79, 23.544], [6.15, 4.768, 17.602], [5.772, 4.424, 19.553], [3.034, 1.25, 19.985], [9.877, 2.789, 23.548], [0.788, 0.929, 15.488], [5.931, 8.983, 19.253], [7.986, 6.958, 17.949], [5.297, 6.517, 12.463], [4.55, 9.322, 14.268], [9.033, 10.457, 15.776], [7.009, 10.234, 14.508], [4.416, 3.179, 16.767], [0.833, 0.852, 13.658], [1.408, 2.685, 18.348], [0.318, 3.183, 16.093], [8.572, 8.883, 12.393], [6.289, 6.722, 16.01], [2.585, 10.019, 16.121], [1.22, 8.383, 13.247], [0.111, 6.918, 12.465]]}, "structure_after_r2SCAN": {"cell_angstrom": [10.5, 10.5, 29.0], "elements": "Si Si Si O O O O O Si O O O O O O O O O Si O Si O O O Si O O O O O Si O Si O O Si Si O Si Si Si O O O Si O O O Si O O Si O Si Si O O O O O O O O Si O O O Si Si O Si Si Hf O O Hf Hf O Hf O O O O O O Hf O Hf O Hf Hf O O Hf Hf O O O O Hf O O Hf O O O O Hf Hf Hf O Hf O O O O O Hf O O O O O Hf O Hf Hf O Hf O O O Hf O Hf O O O O O Hf O O O O O O O Sr O Sr Li O Sr Sr Sr Sr Li O", "tags": "101000110010010110110100101010110101100011110110011011010001100101011000122122212221121222221212122211121121112211112121112121221111222221211121111111111111111", "positions_angstrom": [[5.257, 9.478, 10.74], [5.356, 6.507, 6.068], [5.536, 1.584, 9.379], [4.18, 5.397, 5.907], [1.628, 4.806, 5.836], [1.114, 8.47, 8.002], [4.811, 2.274, 10.63], [4.969, 3.909, 12.621], [8.049, 5.33, 6.28], [6.78, 2.412, 8.733], [0.174, 2.541, 12.611], [6.089, 2.103, 6.216], [2.906, 4.525, 8.132], [2.778, 2.511, 12.336], [0.042, 10.028, 6.204], [8.249, 2.916, 11.518], [6.554, 4.85, 10.752], [6.75, 5.894, 5.475], [2.884, 5.602, 9.368], [6.028, 9.497, 12.176], [1.043, 8.726, 6.41], [5.561, 8.093, 9.944], [2.514, 9.02, 5.851], [9.442, 9.755, 8.536], [0.74, 1.658, 9.664], [4.476, 9.098, 7.754], [3.66, 9.553, 10.94], [7.927, 3.803, 6.788], [1.995, 0.738, 10.091], [8.487, 1.21, 6.985], [8.084, 4.516, 11.174], [1.176, 3.126, 10.239], [0.017, 8.71, 9.16], [8.447, 5.301, 12.52], [3.513, 2.834, 6.194], [1.435, 3.27, 11.853], [9.351, 1.783, 11.895], [0.571, 7.324, 5.75], [4.574, 1.642, 6.568], [4.758, 7.742, 8.588], [4.395, 2.459, 12.182], [9.896, 1.238, 10.457], [6.01, 0.13, 9.897], [4.91, 1.254, 13.133], [0.358, 5.767, 6.189], [1.461, 4.784, 12.352], [0.839, 9.028, 10.5], [5.62, 6.753, 7.651], [9.351, 6.058, 8.714], [1.456, 5.926, 10.098], [8.982, 4.954, 9.858], [4.083, 9.208, 6.174], [3.961, 5.129, 10.492], [1.271, 6.269, 11.696], [9.804, 0.37, 7.408], [9.571, 7.448, 9.525], [4.896, 7.964, 5.449], [0.142, 5.61, 7.81], [4.504, 1.344, 8.172], [9.066, 0.533, 12.822], [2.493, 7.253, 12.063], [0.369, 1.413, 8.112], [4.37, 0.25, 5.75], [5.195, 5.172, 11.576], [9.456, 5.36, 5.453], [1.708, 10.101, 12.644], [3.315, 7.041, 8.755], [2.07, 9.976, 11.115], [5.616, 10.326, 13.612], [8.207, 6.273, 7.601], [3.06, 4.377, 6.508], [7.349, 2.369, 7.197], [4.424, 7.334, 18.967], [9.818, 5.02, 23.267], [6.321, 7.827, 23.322], [8.052, 1.498, 18.767], [1.072, 8.978, 22.891], [9.82, 10.27, 23.268], [8.069, 3.728, 22.896], [2.355, 4.434, 16.622], [1.07, 7.508, 21.501], [1.068, 4.984, 21.309], [2.819, 5.02, 23.262], [3.983, 6.033, 14.698], [8.229, 9.964, 18.111], [2.82, 1.144, 21.792], [0.642, 5.605, 14.924], [8.072, 8.977, 22.896], [6.317, 2.578, 23.323], [6.319, 1.141, 21.798], [1.069, 3.728, 22.891], [8.067, 2.257, 21.509], [10.2, 4.621, 18.154], [2.821, 6.394, 21.793], [7.949, 8.24, 19.032], [4.578, 10.234, 21.31], [4.21, 0.655, 17.263], [2.821, 7.83, 23.318], [4.575, 4.984, 21.311], [4.57, 3.728, 22.893], [1.319, 6.772, 17.602], [2.674, 6.348, 19.67], [1.13, 0.927, 19.036], [8.07, 7.507, 21.507], [8.665, 7.82, 14.422], [3.186, 8.888, 19.229], [8.069, 4.981, 21.312], [3.834, 7.531, 13.469], [9.395, 6.048, 14.147], [2.29, 6.335, 15.866], [4.572, 7.508, 21.504], [9.818, 1.142, 21.795], [2.18, 7.972, 14.694], [8.547, 2.35, 17.076], [8.414, 4.978, 15.591], [6.04, 6.186, 19.67], [8.069, 10.232, 21.313], [1.751, 4.567, 18.502], [6.319, 5.018, 23.27], [9.787, 1.285, 19.703], [0.973, 9.716, 18.057], [4.091, 7.059, 17.105], [1.068, 10.233, 21.309], [8.305, 4.637, 17.6], [9.823, 7.83, 23.319], [4.579, -0.004, 19.05], [4.573, 8.978, 22.893], [1.068, 2.257, 21.502], [1.224, 8.003, 19.114], [3.743, 3.855, 18.835], [6.167, 1.189, 19.581], [9.815, 7.676, 19.658], [6.321, 6.392, 21.796], [4.57, 2.259, 21.503], [9.819, 6.393, 21.794], [6.32, 10.268, 23.272], [2.821, 10.271, 23.261], [7.474, 3.479, 19.16], [2.818, 2.58, 23.317], [6.021, 4.567, 17.398], [5.598, 4.238, 19.363], [2.957, 1.06, 19.75], [9.82, 2.58, 23.32], [0.586, 0.851, 15.336], [5.869, 8.796, 19.0], [7.904, 6.756, 17.756], [5.277, 6.556, 12.38], [4.484, 9.314, 14.2], [8.899, 10.31, 15.651], [6.836, 10.488, 14.554], [4.283, 2.998, 16.574], [0.576, 0.757, 13.535], [1.346, 2.566, 18.072], [0.194, 3.115, 15.876], [8.519, 8.73, 12.195], [6.223, 6.524, 15.854], [2.493, 10.062, 15.842], [1.152, 8.386, 13.198], [-0.009, 6.986, 12.372]]}, "run_times": ["melt and quench of 2 cells with the learned potential PET-MAD, 64 runs (159 atoms): 2,457 to 6,247 s each on 4 vCPUs (AMD EPYC, Intel Xeon).", "r²SCAN relaxation, 128 runs (159 atoms): 148 to 805 s each on 16 vCPUs (AMD EPYC, Intel Xeon).", "HSE06 single point, 4 runs (159 atoms): 485 to 818 s each on 16 vCPUs (AMD EPYC, Intel Xeon)."]}